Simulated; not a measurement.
{"formula": "InSbSe", "space_group": "Cm", "property": "Seebeck coefficient against doping and temperature", "of": {"carriers": "electrons"}, "method": {"name": "Boltzmann equation at a constant relaxation time, on r²SCAN's bands with spin–orbit coupling and without rVV10", "program": "The DFT code and BoltzTraP2 26.3.1", "known_error": "In our only tests with gaps over 1 eV in r²SCAN, on three oxides and TiCoSb, whose gaps reach 2.2 eV, it fell short of all 14 measured coefficients, typically by a third."}, "notes": ["BoltzTraP2 interpolated the bands from 443 k-points that symmetry leaves distinct, and misses further points near the edges by about 1 meV.", "Each mass is that of one parabolic band with as many electrons and the same conductivity or Seebeck coefficient.", "The values without an axis are for grains of all orientations side by side. In so low a symmetry the axes are the conductivity's principal ones, which are found anew at each doping and temperature.", "While one sign of carrier conducts, the coefficient depends on how the relaxation time changes with energy, and not on its length. The second set of values has scattering in proportion to the density of states, which in doped crystals missed measurements by more, nearly always falling short, and sometimes had the wrong sign.", "Doping only moves the Fermi level in the static crystal's bands, which is crude at 10²¹ per cm³. Phonon drag and polarons are left out, and whether the crystal can be so doped or so heated isn't calculated.", "The remaining notes are on the crystal's structure and ground state.", "The gap in r²SCAN+rVV10 is typically 20 to 30% too narrow, by our tests."], "caution": "Some of these results are doubtful; see the notes after them.", "structure": {"cell": {"a": 15.952, "b": 4.063, "c": 6.801, "beta": 114.14}, "sites": [["In", "2a", 0, 0, 0], ["In", "2a", 0.4903, 0, 0.4518], ["Sb", "2a", 0.1882, 0, 0.2714], ["Sb", "2a", 0.6816, 0, 0.5589], ["Se", "2a", 0.4206, 0, 0.7426], ["Se", "2a", 0.8943, 0, 0.2162]], "relaxed_in": "r²SCAN+rVV10", "starting_structure": "a calculated one from the Alexandria database"}, "values": {"net_doping_per_cm3": [1e+18, 1e+19, 1e+20, 1e+21], "seebeck_coefficient_microvolt_per_K": {"300 K": [-333, -151, -55, -46], "600 K": [-436, -247, -125, -82], "900 K": [-531, -340, -194, -107]}, "seebeck_coefficient_with_scattering_by_density_of_states_microvolt_per_K": {"300 K": [-284, -109, 11, -9], "600 K": [-367, -176, -17, -12], "900 K": [-424, -230, -58, -10]}, "seebeck_coefficient_by_axis_microvolt_per_K": {"best conducting": {"300 K": [-328, -149, -53, -53], "600 K": [-430, -241, -114, -93], "900 K": [-515, -325, -218, -120]}, "second": {"300 K": [-336, -152, -60, -35], "600 K": [-442, -253, -141, -66], "900 K": [-550, -360, -174, -92]}, "third": {"300 K": [-338, -154, -52, -48], "600 K": [-437, -247, -119, -82], "900 K": [-528, -337, -190, -102]}}, "conductivity_over_relaxation_time_1e18_per_ohm_m_s": {"300 K": [0.093, 0.92, 7.5, 48], "600 K": [0.086, 0.84, 7.0, 46], "900 K": [0.074, 0.72, 6.3, 44]}, "conductivity_over_relaxation_time_by_axis_1e18_per_ohm_m_s": {"best conducting": {"300 K": [0.12, 1.1, 9.0, 65], "600 K": [0.1, 1.0, 8.1, 64], "900 K": [0.086, 0.84, 7.1, 61]}, "second": {"300 K": [0.091, 0.91, 7.6, 44], "600 K": [0.086, 0.85, 7.4, 42], "900 K": [0.078, 0.77, 6.9, 39]}, "third": {"300 K": [0.07, 0.71, 5.9, 34], "600 K": [0.067, 0.66, 5.4, 33], "900 K": [0.057, 0.56, 4.8, 32]}}, "undoped_seebeck_coefficient_microvolt_per_K": {"600 K": -421, "900 K": -317}, "undoped_seebeck_coefficient_with_scattering_by_density_of_states_microvolt_per_K": {"600 K": -930, "900 K": -627}, "undoped_seebeck_coefficient_by_axis_microvolt_per_K": {"best conducting": {"600 K": -274, "900 K": -232}, "second": {"600 K": -319, "900 K": -528}, "third": {"600 K": -760, "900 K": -215}}, "undoped_conductivity_over_relaxation_time_1e18_per_ohm_m_s": {"600 K": 4.5e-05, "900 K": 0.0039}, "undoped_conductivity_over_relaxation_time_by_axis_1e18_per_ohm_m_s": {"best conducting": {"600 K": 6e-05, "900 K": 0.0048}, "second": {"600 K": 3.7e-05, "900 K": 0.0035}, "third": {"600 K": 3.7e-05, "900 K": 0.0033}}, "undoped_carriers_of_each_sign_per_cm3": {"600 K": 370000000000000.0, "900 K": 3.7e+16}, "fermi_level_above_the_conduction_band_bottom_eV": {"300 K": [-0.03, 0.04, 0.23, 0.48], "600 K": [-0.13, 0.0, 0.2, 0.47], "900 K": [-0.26, -0.07, 0.15, 0.45]}, "conductivity_mass_in_electron_masses": {"300 K": [0.3, 0.31, 0.38, 0.59], "600 K": [0.33, 0.33, 0.4, 0.61], "900 K": [0.38, 0.39, 0.45, 0.64]}, "seebeck_mass_in_electron_masses": {"300 K": [0.29, 0.29, 0.4, 1.6], "600 K": [0.32, 0.33, 0.51, 1.4], "900 K": [0.45, 0.47, 0.66, 1.3]}, "highest_power_factor_over_relaxation_time_1e10_W_per_m_K2_s": {"300 K": 10, "600 K": 31, "900 K": 51}, "doping_at_that_power_factor_per_cm3": {"300 K": 1e+21, "600 K": 1e+21, "900 K": 9e+20}, "seebeck_coefficient_at_that_power_factor_microvolt_per_K": {"300 K": -46, "600 K": -83, "900 K": -113}, "with_a_coefficient_of_at_least_100_microvolt_per_K": {"highest_power_factor_over_relaxation_time_1e10_W_per_m_K2_s": {"300 K": 2.1, "600 K": 28}, "doping_at_that_power_factor_per_cm3": {"300 K": 1e+19, "600 K": 5e+20}, "seebeck_coefficient_at_that_power_factor_microvolt_per_K": {"300 K": -131, "600 K": -100}}, "gap_of_these_bands_eV": 1.18}, "ground_state": {"method": "r²SCAN+rVV10", "program": "dft", "energy_above_hull_meV_per_atom": 29, "magnetic_order": "none"}, "notes_on_the_results": {"notes": ["The bands have a gap of 1.18 eV, against a gap of 1.23 eV without spin–orbit coupling.", "Within 0.3 eV of their bottom, the conduction bands have minima at Γ (one valley) and at a point near k = (0.01, 0.34, 0) (2 valleys, in one spin–orbit branch, 0.25 eV higher). Here k is in the reciprocal axes of the conventional cell. Valleys with a barrier of under 15 meV between them count as one. Where the coupling parts the spins, a valley that is named for a point may lie beside it.", "The undoped values hang on the gap, and the coefficient above all on the assumption that electrons and holes have the same relaxation time. At 600 and 900 K they hold only for a perfect crystal, since a real one's defects can outnumber so few carriers. At 600 K the coefficient can be tens of μV/K off, since the sums count no state over 18 kT from the Fermi level. At 300 K the gap is too wide for the sums to give them.", "The highest power factor is sought among the dopings of 10¹⁷ to 10²¹ per cm³ that give the coefficient the carriers' own sign, and leave the Fermi level within 0.5 eV of the gap. At 300 K it is still rising at one of those limits. At 300 and 600 K its coefficient is under 100 μV/K in size, so the carriers' own conduction of heat would leave a poor thermoelectric."]}, "run_times": {"this_property": ["r²SCAN single point, 2 runs (6 atoms): 10 s (48 k-points) and 21 s (192 k-points) on 4 vCPUs (AMD EPYC).", "r²SCAN single point with band energies, 3 runs (6 atoms, 48 k-points): from 8 s (bands at 17 k-points) to 13 s (bands at 91 k-points) on 4 vCPUs (AMD EPYC), summing to 30 s.", "r²SCAN+SOC single point with band energies, 3 runs (6 atoms, 48 k-points): from 19 s (bands at 60 k-points) to 42 s (bands at 214 k-points) on 16 vCPUs (AMD EPYC), summing to 97 s.", "r²SCAN+SOC single point with band energies (6 atoms, 48 k-points, bands at 5 k-points): 23 s on 4 vCPUs (AMD EPYC).", "BoltzTraP2, band interpolation and Boltzmann transport (6 atoms, 12 bands, 443 irreducible k-points): 19 s on 4 vCPUs (AMD EPYC).", "BoltzTraP2, band interpolation and search for valleys (6 atoms, 12 bands, 443 irreducible k-points): 13 s on 4 vCPUs (AMD EPYC).", "Together these used 34 vCPU-minutes."]}}